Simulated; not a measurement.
{"formula": "MgHgTe2", "space_group": "I-42d", "property": "refractive index and optical absorption", "method": {"name": "r²SCAN+rVV10 by independent particles, moved to HSE06's gap, without excitons, local fields, phonons or spin–orbit coupling", "program": "dft", "known_error": "In our tests on 54 crystals with direct gaps over 1.2 eV, it missed the refractive index measured below the gap by 3% on average, while Abbe numbers were about a quarter too high, and absorption near the edge was often only half the measured."}, "notes": ["The onsets share the error of HSE06's gap. In our tests on 150 semiconductors to which it gave 1 to 4 eV, HSE06 missed the measured gap by 0.3 eV on average, and was up to about 1 eV too narrow in ionic ones.", "The remaining notes are on the crystal's structure and ground state.", "The gap in r²SCAN+rVV10 is typically 20 to 30% too narrow, by our tests.", "With spin–orbit coupling a gap in r²SCAN+rVV10 is usually too narrow, so it needn't be nearer the real one than the gap without."], "caution": "Some of these results are doubtful; see the notes after them.", "structure": {"cell": {"a": 6.466, "c": 13.022}, "sites": [["Mg", "4a", 0, 0, 0], ["Hg", "4b", 0, 0, 0.5], ["Te", "8d", 0.2429, 0.25, 0.125]], "relaxed_in": "r²SCAN+rVV10", "starting_structure": "a calculated one from the Alexandria database"}, "values": {"refractive_index_at_long_wavelengths": 2.73, "electronic_permittivity": 7.47, "refractive_index_at_589_nm": 3.19, "refractive_index_at_589_nm_by_polarisation": {"across c": 3.2, "along c": 3.17}, "birefringence_at_long_wavelengths": 0.011, "birefringence_at_589_nm": 0.031, "abbe_number": null, "onset_of_direct_absorption_at_1_per_μm_eV": 1.66, "onset_above_band_gap_eV": 0.03, "onset_of_direct_absorption_at_10_per_μm_eV": 2.57, "direct_absorption_at_589_nm_per_μm": 5.0, "efficiency_of_an_ideal_solar_cell_0.5_μm_thick_by_direct_absorption_percent": 28.4}, "ground_state": {"method": "r²SCAN+rVV10", "program": "dft", "energy_above_hull_meV_per_atom": 15, "magnetic_order": "none"}, "notes_on_the_results": {"notes": ["Every transition is moved up by 0.37 eV, which makes the least direct gap 1.63 eV, as in HSE06. That is also its band gap.", "The transition across r²SCAN+rVV10's least direct gap, at Γ, is allowed: its Kane energy 2|p|²/m is 9.9 eV, as a mean over polarisations (10 across c and 9.8 along c). That is summed over the 3 transitions within about 0.03 eV of the lowest.", "The polarisations' onsets lie close together: their spread, from where one reaches 1 per μm to where all do, is 0.02 eV.", "Up to 9 eV, the mean ε₂, smoothed, has peaks of 11 at 3.0 eV, 7.1 at 4.3 eV, 13 at 5.5 eV and 9.7 at 6.4 eV.", "Light of 589 nm lies above the direct gap, so the index there is the real part of a complex one, which we haven't tested and which can change fast with the wavelength. The mean index rises by 0.3518 from 656 to 486 nm, for an Abbe number of 6.2, which doesn't count, since the crystal absorbs at or near those wavelengths.", "Sunlight (AM1.5G) offers 24.6 mA/cm² above the band gap of 1.63 eV, of which a film 500 nm thick on a mirror, with no reflection at its front, absorbs 23.2. With only the radiative loss of a perfect absorber with that gap, a film's efficiency would be 28.4%.", "Spin–orbit coupling, which is left out, narrows the least direct gap by 0.28 eV, and may move the onsets by as much. The absorption at 589 nm could then be much stronger."]}, "run_times": {"this_property": ["HSE06 single point (8 atoms, 75 k-points): 50 s on 16 vCPUs (AMD EPYC).", "r²SCAN+rVV10 single point with independent-particle optics, 2 runs (8 atoms, 75 k-points): 34 s (1 k-point for the optics, 14 empty bands) and 1.9 min (48 empty bands) on 4 vCPUs (Intel Xeon).", "Together these used 23 vCPU-minutes."]}}